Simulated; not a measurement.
{"formula": "Ca2IrO4", "space_group": "Pbca", "property": "dielectric response", "method": {"name": "PBEsol+U (U = 2.5 eV on Ir) perturbation theory, at 0 K, in its magnetic order and averaged over that order's domains", "program": "dft", "known_error": "In our tests of PBEsol on magnetic insulators, nearly all with a U, the electronic permittivity was typically 17% above the measured one (17 crystals, whose mean errors ran from 5 to 40%), and the static one typically 15% off, mostly too high, and at worst by about 43% (19, many measured at room temperature), but no tested crystal had a moment on a 4d or 5d metal."}, "notes": ["The indices and the reflectance, at normal incidence, hold well below the gap and above the vibrations, and the polarisability is by Clausius and Mossotti's relation. A single permittivity is a mean over directions, and the single index and the reflectance follow from the mean electronic permittivity. The principal indices are listed lowest first, and the birefringence is their spread.", "Tensors have x along a and y in the plane of a and b, and a Born tensor is that of the atom at its site's listed position, with a row for each direction of the field. An element's sites are numbered in the structure's order.", "The listed frequencies are harmonic, at Γ and transverse, with each degenerate set given once. Stability away from Γ wasn't calculated.", "The remaining notes are on the crystal's structure and ground state.", "With spin–orbit coupling a gap in r²SCAN is usually too narrow, so it needn't be nearer the real one than the gap without.", "r²SCAN can choose the wrong magnetic order, or give one to a crystal that really has none."], "caution": "Some of these results are doubtful; see the notes after them.", "structure": {"cell": {"a": 5.211, "b": 5.573, "c": 12.148}, "sites": [["Ca", "8c", 0.0046, 0.0602, 0.3475], ["Ir", "4a", 0, 0, 0], ["O", "8c", 0.0561, 0.0211, 0.8338], ["O", "8c", 0.1811, 0.1923, 0.5272]], "relaxed_in": "r²SCAN", "starting_structure": "a calculated one from the Alexandria database"}, "values": {"static_permittivity": 23.9, "electronic_permittivity": 15.1, "ionic_permittivity": 8.8, "refractive_index": 3.89, "principal_refractive_indices": [2.619, 4.167, 4.605], "birefringence": 1.987, "reflectance_below_the_gap": 0.349, "electronic_polarisability_Å3_per_formula_unit": 17.2, "static_permittivity_tensor": [[29.3, 0, 0], [0, 28.9, 0], [0, 0, 13.6]], "electronic_permittivity_tensor": [[17.4, 0, 0], [0, 21.2, 0], [0, 0, 6.86]], "born_charges_e": [{"site": "Ca", "mean": 2.58, "tensor": [[2.58, -0.24, 0.01], [0.2, 2.36, -0.11], [0.13, 0.13, 2.79]]}, {"site": "Ir", "mean": 3.48, "tensor": [[2.36, 3.91, 0.64], [2.72, 4.77, 0.81], [-0.02, -0.13, 3.3]]}, {"site": "O1", "mean": -2.17, "tensor": [[-1.52, -0.46, 0.23], [-0.64, -1.57, 0.25], [0.04, -0.1, -3.42]]}, {"site": "O2", "mean": -2.15, "tensor": [[-2.24, 1.84, -0.88], [1.01, -3.17, 0.83], [-0.07, 0.02, -1.02]]}], "infrared_active_frequencies_cm-1": [65, 125, 131, 141, 168, 178, 184, 189, 205, 233, 235, 235, 259, 264, 277, 285, 301, 318, 319, 336, 344, 375, 383, 395, 505, 507, 520, 534, 539, 612, 628, 631, 639], "permittivity_that_each_adds": [0.04, 0.1, 0.03, 1.04, 1.19, 0.0, 0.09, 0.49, 0.02, 0.66, 0.07, 0.16, 0.07, 0.0, 0.04, 0.01, 0.91, 0.96, 0.15, 0.0, 0.01, 0.16, 0.14, 0.0, 0.91, 0.0, 0.16, 0.25, 0.0, 0.13, 0.48, 0.0, 0.51], "other_optical_frequencies_cm-1": [72, 113, 119, 147, 151, 166, 170, 171, 186, 187, 189, 208, 211, 213, 226, 232, 236, 247, 251, 261, 265, 267, 276, 277, 284, 299, 300, 319, 326, 341, 355, 377, 379, 416, 417, 472, 474, 511, 512, 517, 528, 590, 623, 627, 675, 675, 675, 676], "highest_polar_longitudinal_frequency_cm-1": 666}, "ground_state": {"method": "r²SCAN", "program": "dft", "energy_above_hull_meV_per_atom": 51, "magnetic_order": "antiferromagnetic"}, "notes_on_the_results": {"notes": ["In r²SCAN the gap is under 0.3 eV, so the crystal was relaxed again in PBEsol+U, with a U of 2.5 eV on Ir. These results are for that crystal, and the structure that is given is the one from which it began. The new cell is 1.1% smaller, and its gap on the k-mesh is 0.53 eV.", "The k-mesh may be coarse for the vibrations. It wasn't refined further, since a small error in their forces would change the static permittivity by under 4%.", "The least direct gap is only 0.54 eV in PBEsol+U, whose gaps are usually too narrow, so the electronic permittivity and the figures that grow with it may be too large. In our tests r²SCAN's ε∞ was 7% above measurement in GaAs, but 29% in Cu₂O, whose band edge has d states.", "Of the 8.80 that the ions add to the mean permittivity, 1.19 comes from the vibration at 168 cm⁻¹ (kinetic energy 50% Ir and 46% Ca), 1.04 from that at 141 cm⁻¹ (51% Ir and 41% Ca) and 0.96 from that at 318 cm⁻¹ (82% O and 11% Ca). The lowest vibration that adds 0.1 or more is at 125 cm⁻¹ (77% Ir and 16% O), and adds 0.10. The polar vibrations' mean frequency, weighted by what each adds and taken over inverse squares, is 228 cm⁻¹. That leaves out those under 125 cm⁻¹, which together add only 0.04.", "The lowest optical vibration's kinetic energy is 70% Ir, 18% O and 13% Ca, and the highest one's 100% O.", "Spin–orbit coupling closes the gap in r²SCAN, so these values, which leave it out, may be far off.", "With so narrow a gap the electronic permittivity can be far off.", "The structure's symmetry forbids piezoelectricity.", "A separate calculation in HSE06, on the structure that is given, gave a mean electronic permittivity of 6.71. HSE06 was usually the nearer to measurement in our tests on magnets, so this record's electronic permittivity and indices may be too high by more than its known error says. But with so narrow a gap HSE06's can be far off too.", "The remaining notes are on the crystal's structure and ground state.", "Another structure of this formula, one from OQMD in space group Cmmm, lies 14 meV per atom below the crystal.", "Another structure of this formula, one from the Materials Project in space group P-62m, lies 7 meV per atom below the crystal.", "Without a U, the gap in r²SCAN of a compound with moments on an open d shell can be several times too narrow.", "The moments vanish in a run with spin–orbit coupling, so the magnetic order that is given may exist only without it."]}, "run_times": {"this_property": ["PBEsol+U single point, 8 runs (56 atoms, spin-polarised): from 16 s (16 k-points) to 1.9 min (60 k-points) on 16 vCPUs (Intel Xeon), summing to 7.3 min.", "PBEsol+U search for the lowest filling of the orbitals (56 atoms, 4 k-points, spin-polarised, light settings): 2.2 min on 4 vCPUs (Intel Xeon).", "PBEsol+U relaxation (56 atoms, 36 k-points, spin-polarised, 7 steps): 1.9 min on 16 vCPUs (Intel Xeon).", "PBEsol+U single point with band energies, 3 runs (56 atoms, 60 k-points, spin-polarised): from 77 s (bands at 10 k-points) to 3.1 min (bands at 52 k-points) on 16 vCPUs (Intel Xeon), summing to 7.4 min.", "PBEsol+U DFPT Γ-point phonons, permittivity and Born charges with their ground state (56 atoms, 60 k-points, further k-points of its own for the field's response, spin-polarised): 44 min on 16 vCPUs (Intel Xeon).", "Together these used 16 vCPU-hours."]}}